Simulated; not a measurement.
{"formula": "EuHf(BO3)2", "space_group": "R-3", "property": "orbital make-up of the electronic states", "method": {"name": "r²SCAN, with Löwdin's projections of the states", "program": "our DFT code", "known_error": "In our tests on 61 crystals, our DFT code and VASP agreed within 0.05 eV on a centre and 1 point on a share nine times in ten, but another choice of orbitals often changes a share by 10 to 60% of itself, and typically moves a centre by 0.1 eV, or by 0.3 for an early metal's d and 0.7 for a metal's p."}, "notes": ["Our DFT code projects the states on free atoms' orbitals, made orthogonal by Löwdin's method, and our own script averages over energy, so counts and shares are approximate.", "A shell's centre is the mean energy of the middle 80% of its filled states, over all its element's atoms, and its marks are the means around their 10% and 90% points. Its count includes its share of the bonds, so a formally empty shell has one too.", "Energies are from the valence-band top, and states are counted down to −12 eV. A shell may have gaps between its marks, so its centre is a mean and needn't be a level. Weight in a distant band can pull a mark far out, and the centre too.", "The shares of the highest filled and the lowest empty state are means over any states that are degenerate with them. Those within 0.3 eV can differ, since a flatter band nearby can outweigh that state.", "The rest of the states lies in shells that aren't named, such as most elements' outer s, or in no orbital, as between the atoms. Most metals' empty p shells aren't projected on, so their neighbours' counts and shares take in part of that weight.", "The d shell of Eu is wide enough to take in part of the neighbours' states, so its weight in the filled states can be too high.", "These states are calculated without spin–orbit coupling, which would split Eu 4f and Hf 5d.", "The remaining notes are on the crystal's structure and ground state.", "r²SCAN can make the volume of a compound of divalent Eu 5% too small.", "r²SCAN puts europium's filled 4f states too high, so the real gap may be much wider than r²SCAN's.", "With spin–orbit coupling a gap in r²SCAN is usually too narrow, so it needn't be nearer the real one than the gap without.", "r²SCAN can choose the wrong magnetic order, or give one to a crystal that really has none."], "caution": "Some of these results are doubtful; see the notes after them.", "structure": {"cell": {"a": 5.032, "c": 16.551}, "sites": [["Eu", "3a", 0, 0, 0], ["Hf", "3b", 0, 0, 0.5], ["B", "6c", 0, 0, 0.2398], ["O", "18f", 0.0363, 0.4263, 0.9077]], "relaxed_in": "r²SCAN", "starting_structure": "a calculated one from the Open Quantum Materials Database"}, "values": {"filled_shells": {"Eu 5d": {"electrons_per_atom": 0.7, "centre_eV": -7.23, "lower_mark_eV": -9.8, "upper_mark_eV": -5.4}, "Eu 4f": {"electrons_per_atom": 7.0, "centre_eV": -0.07, "lower_mark_eV": -0.1, "upper_mark_eV": 0.0}, "Hf 5d": {"electrons_per_atom": 1.7, "centre_eV": -8.07, "lower_mark_eV": -10.6, "upper_mark_eV": -5.7}, "B 2p": {"electrons_per_atom": 1.0, "centre_eV": -8.83, "lower_mark_eV": -9.8, "upper_mark_eV": -7.3}, "O 2p": {"electrons_per_atom": 4.9, "centre_eV": -7.11, "lower_mark_eV": -10.1, "upper_mark_eV": -5.1}}, "shares_within_0.3_eV_of_the_valence_band_top_percent": {"Eu 4f": 99, "O 2p": 1}, "shares_within_0.3_eV_of_the_conduction_band_bottom_percent": {"Hf 5d": 68, "B 2p": 10, "Eu 5d": 9, "O 2p": 7, "Eu 4f": 1, "the rest": 6}, "shares_of_the_highest_filled_state_percent": {"Eu 4f": 98, "O 2p": 2}, "shares_of_the_lowest_empty_state_percent": {"Hf 5d": 67, "Eu 5d": 16, "B 2p": 7, "O 2p": 6, "the rest": 3}, "other_spins_edge_below_the_valence_band_top_eV": 4.63, "other_spins_edge_above_the_conduction_band_bottom_eV": 0.05, "top_and_bottom_have_opposite_spins": false}, "ground_state": {"method": "r²SCAN", "program": "our DFT code", "energy_above_hull_meV_per_atom": 0, "magnetic_order": "ferromagnetic", "kind_of_order_is_decided_in_this_method": false}, "notes_on_the_results": {"notes": ["What a shell has below the lowest energy that is counted, as in the 2s bands of N, O and F, is left out, so its count can be short. That limit may run through a band here, so the marks and centres of O 2p may depend on it.", "The remaining notes are on the crystal's structure and ground state.", "The magnetic order is undecided, since the lowest states are too close to rank with confidence.", "The gap depends on the order: in r²SCAN and on the same k-points, another state, with opposed spins and no net moment, has a gap that is 0.06 eV wider."]}, "run_times": {"this_property": ["Our DFT code, r²SCAN single point with density of states (10 atoms, 6×6×6 k-mesh, 13×13×13 k-mesh for the density of states, spin-polarised): 46 s on 16 vCPUs (Intel Xeon)."]}}